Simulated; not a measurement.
{"formula": "CdSiAsP", "space_group": "I2_12_12_1", "property": "point defect", "of": {"defect": "Ce on Cd's site"}, "method": {"name": "r²SCAN supercell at one k-point, searched from several starting structures in PBEsol, corrected for its size, and set against HSE06's band edges", "program": "VASP 6.6.1, with our DFT code for the band edges and the permittivity, and pydefect 0.10.1 for the correction", "known_error": "Levels of a 4f shell weren't checked against measurement, but in r²SCAN Eu's lay 1.1 and 2.9 eV nearer the valence band, in two crystals, than an empirical model of spectra puts them; formation energies were 0.5 eV off for Schottky and Frenkel pairs, nearly all in halides, and a like calculation of neutral oxygen vacancies was 0.8 eV off."}, "notes": ["Charges from +2 to −4 were calculated, in a supercell of 48 atoms whose images lie 10.7 Å apart. There, at one mean-value k-point, away from Γ, VASP relaxed 28 defect structures with PBEsol, and then, with r²SCAN, the best at each charge that the defect held. A relaxation stops, often at its first step in the second functional, once it is predicted to gain under 4 meV more in the first or 8 meV in the second, and that gain is counted. One that runs out of steps may have up to 50 meV left. The size correction (after Kumagai and Oba) uses a static permittivity of 12.6 to 13.2 by axis.", "Only the nearest neighbours are listed, so longer bonds may be left out.", "The remaining notes are on the crystal's structure and ground state.", "The gap in r²SCAN is typically 20 to 30% too narrow, by our tests."], "caution": "Some of these results are doubtful; see the notes after them.", "values": {"host_band_gap_eV": 1.85, "stable_charges": null, "transition_levels": [{"charges": "+1/0", "above_valence_band_eV": null, "below_conduction_band_eV": null}], "formation_energy_with_fermi_level_at_valence_band_top_eV": {"+2": 1.13, "+1": 1.06, "0": null}, "formation_energy_with_fermi_level_in_mid_gap_eV": 1.99, "growth_for_these_energies": {"favours_the_defect": "most", "chemical_potentials_from_elements_at_0_K_eV": {"Ce": -3.25, "Cd": -0.32}, "in_equilibrium_with": ["the phases into which the crystal would decompose, in its place", "solid CdSiP₂ from the Materials Project", "solid CeAs from the Materials Project", "solid SiAs (structure by analogy)"]}, "unpaired_electrons": {"+1": 1}}, "structure": {"cell": {"a": 5.766, "b": 5.846, "c": 10.705}, "sites": [["Cd", "4c", 0, 0.25, 0.1173], ["Si", "4c", 0, 0.25, 0.6208], ["As", "4a", 0.2884, 0, 0.25], ["P", "4b", 0.25, 0.5485, 0]], "relaxed_in": "r²SCAN", "starting_structure": "a calculated one, made by putting other elements into a structure from the Materials Project or the Crystallography Open Database and relaxing it with the learned potential PET-OMat"}, "ground_state": {"method": "r²SCAN", "program": "our DFT code", "energy_above_hull_meV_per_atom": 6, "magnetic_order": "none"}, "notes_on_the_results": {"notes": ["Aligned by the mean electrostatic potential, HSE06's valence-band top lies 0.25 eV below r²SCAN's, and its conduction-band bottom 0.11 eV above r²SCAN's, whose gap is 1.49 eV with the supercell's settings. Unless it is said below, a deep level stays put while those edges move, so its depth changes by that edge's shift.", "The level (+1/0) isn't given: a further electron may well be held like the one before it, but this method can't show how deeply. Whatever that state's energy, the charges +1 and −1 cross 1.61 eV above the valence-band top and 0.24 eV below the conduction-band bottom, so the donor level is at least that deep.", "At a charge of +1, with one unpaired electron and 97% of the atoms' spin on one Ce, it has 2 P at 2.77 Å, 3 As at 2.85 to 3.48 Å and 1 Si at 3.35 Å, where Cd had 2 P at 2.59 Å and 2 As at 2.63 Å, and lies 0.8 Å off the site. At a charge of −1, with one unpaired electron and 96% of the atoms' spin on one Ce, it has 2 P at 2.72 to 2.86 Å, 1 Si at 2.89 Å and 4 As at 3.04 to 3.42 Å, where Cd had 2 P at 2.59 Å and 2 As at 2.63 Å, and lies 1.1 Å off the site, and one P atom has moved 0.9 Å away from the defect's site.", "At a charge of +2 it or the atoms near it can rearrange, but the best such structure that was found misses being stable by 0.06 eV where it comes nearest: it has 2 P at 2.65 Å and 3 As at 2.98 to 3.28 Å, where Cd had 2 P at 2.59 Å and 2 As at 2.63 Å, and lies 1.0 Å off the site.", "These energies put the crystal 6 meV per atom above its competing phases of other formulas, which is within the functional's error, so it is taken as level with them, which narrows the chemical potentials' range or fixes them.", "At a charge of −4 at least one starting structure didn't settle, or rearranged the whole cell, and is left out. Where Ce has a partly filled d or f shell, its levels are less sure, since r²SCAN misplaces such a shell. Spin–orbit coupling is left out, though it is strong in the f shell of Ce.", "These further numbers aren't settled. By r²SCAN's own states, at +2, +1, 0, −1, −2, −3 and −4, (+1/0) lies 0.16 eV inside the conduction band.", "Whether a charge more negative than 0 is stable isn't known, since that turns on an energy that this method can't give.", "These numbers aren't settled, and are only for information. The charges that came out stable are +1 and −1. With the Fermi level at the valence-band top, the formation energy came out at 2.88 eV or less at a charge of 0, 4.29 eV at −1, 6.62 eV at −2, 9.19 eV at −3 and 12.13 eV at −4. A bound isn't a run's energy, but that of the next charge with a weakly bound carrier added. Counted from the valence-band top, the runs put the level (+1/−1) at 1.61 eV."]}, "run_times": {"this_property": ["Our DFT code, r²SCAN single point (8 atoms, 72 k-points): 8 s on 4 vCPUs (AMD EPYC).", "Our DFT code, HSE06 single point with band energies (8 atoms, 75 k-points, bands at 5 k-points): 75 s on 16 vCPUs (AMD EPYC).", "Our DFT code, r²SCAN single point with band energies (8 atoms, 5×5×5 k-mesh, bands at 4 k-points): 13 s on 4 vCPUs (AMD EPYC).", "Our DFT code, r²SCAN DFPT Γ-point phonons, permittivity and Born charges with their ground state (8 atoms, 128 k-points, further k-points of its own for the field's response): 43 s on 16 vCPUs (AMD EPYC).", "pydefect, finite-size charge corrections, 28 runs: 2 to 4 s each on 4 vCPUs, summing to 69 s.", "Its runs, timed or not, include those on the perfect crystal, and any on an element, but not those behind its hull of competing phases."]}}